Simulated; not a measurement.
{"formula": "MnAu12Zn3", "space_group": "P-6m2", "property": "electric field gradients and quadrupole couplings", "method": {"name": "r²SCAN", "program": "dft", "known_error": "These runs use the DFT code's usual PAW data, as the ground state did."}, "notes": ["The gradients are for atoms at rest. Vzz is the tensor's principal value of largest size. A coupling is the size of eQVzz/h, for the isotope's tabulated quadrupole moment Q (Stone, IAEA, INDC(NDS)-0833, 2021). A site's number counts its element's sites in the structure's order.", "Spin–orbit coupling is left out, which can move the gradients at and beside Au. In our tests it moved some heavy elements' by next to nothing, and Bi's in Bi₂Se₃ by over half.", "The remaining notes are on the crystal's structure and ground state.", "r²SCAN can give a metal moments that are too large, or that the real one lacks, and can choose the wrong order."], "caution": "Some of these results are doubtful; see the notes after them.", "structure": {"cell": {"a": 5.74, "c": 9.381}, "sites": [["Mn", "1a", 0, 0, 0], ["Au", "3j", 0.5024, 0.4976, 0], ["Au", "3k", 0.8305, 0.1695, 0.5], ["Au", "6n", 0.1668, 0.8332, 0.2508], ["Zn", "1d", "1/3", "2/3", 0.5], ["Zn", "2i", "2/3", "1/3", 0.2488]], "relaxed_in": "r²SCAN", "starting_structure": "a calculated one, made by putting other elements into a structure from the Materials Project or the Crystallography Open Database and relaxing it with the learned potential PET-OMat"}, "values": {"sites": {"Mn": {"Vzz_1e21_V_per_m2": null}, "Au1": {"Vzz_1e21_V_per_m2": 5.23, "asymmetry": 0.96, "Vzz_axis": "at right angles to c (towards a neighbouring Mn)", "isotope": "197Au", "quadrupole_coupling_size_MHz": 69.2, "highest_NQR_line_MHz": 39.6}, "Au2": {"Vzz_1e21_V_per_m2": 6.41, "asymmetry": 0.86, "Vzz_axis": "at right angles to c (towards a neighbouring Zn)", "isotope": "197Au", "quadrupole_coupling_size_MHz": 84.8, "highest_NQR_line_MHz": 47.3}, "Au3": {"Vzz_1e21_V_per_m2": -8.96, "asymmetry": 0.27, "isotope": "197Au", "quadrupole_coupling_size_MHz": 119, "highest_NQR_line_MHz": 60.0}, "Zn1": {"Vzz_1e21_V_per_m2": 0.08, "asymmetry": 0.52, "isotope": "67Zn", "quadrupole_coupling_size_MHz": 0.226, "highest_NQR_line_MHz": 0.065}, "Zn2": {"Vzz_1e21_V_per_m2": -0.68, "asymmetry": 0.17, "isotope": "67Zn", "quadrupole_coupling_size_MHz": 1.99, "highest_NQR_line_MHz": 0.594}}}, "ground_state": {"method": "r²SCAN", "program": "dft", "energy_above_hull_meV_per_atom": 29, "magnetic_order": "antiferromagnetic"}, "notes_on_the_results": {"notes": ["In 10²¹ V/m², Vzz comes out as +0.18 (asymmetry 0.18) at Mn. That isn't given as a value, since it changes much with the k-points.", "At Au1, a coarser mesh of k-points changes the gradient by 20%.", "At Au2, a coarser mesh of k-points changes the gradient by 12%.", "At Au3, a coarser mesh of k-points changes the gradient by 13%.", "By Löwdin's projections in the DFT code, Au1's d orbitals hold 9.76 electrons, and dxy + dx²−y² − (dxz + dyz)/2 − dz² is +0.02, with z along the axis of Vzz; Au2's d orbitals hold 9.77 electrons, and dxy + dx²−y² − (dxz + dyz)/2 − dz² is 0.00, with z along the axis of Vzz; Au3's d orbitals hold 9.77 electrons, and dxy + dx²−y² − (dxz + dyz)/2 − dz² is +0.01, with z along the axis of Vzz. These counts move charge from anions to cations, so they compare only between sites with like neighbours, and to about 0.03 electron. A positive imbalance makes Vzz more positive, but uneven p orbitals, which aren't counted, often outweigh it.", "The gradient at Au1, Au2 and Au3 is less sure than the known error says. Those of linear gold(I) were 11 to 38% too small, and those of square-planar gold(III) up to 1.9 mm/s off, most of all where the measured one is near zero.", "At Zn1 and Zn2, a coarser mesh of k-points may change the gradient by up to a quarter, or by 0.04 × 10²¹ V/m² where it is small.", "The gradients are those of the magnetic state, whose order, uneven filling of the orbitals or slight distortion can give a site a gradient or an asymmetry that the structure's symmetry forbids. Where it makes a site's atoms differ, the largest is given. Vzz runs from +4.95 to +5.23 at Au1 and from +6.19 to +6.41 at Au2. An NQR line leaves out the hyperfine field of that order, which would split it.", "Where the asymmetry is near 1, Vzz's sign and axis say little.", "The remaining notes are on the crystal's structure and ground state.", "A non-collinear magnetic order, of which none was calculated, is likely to be lower.", "In its magnetic order, a distortion strains the crystal by up to 0.2%, which is averaged out in the structure that is given."]}, "run_times": {"this_property": ["r²SCAN single point with electric field gradients (32 atoms, 180 k-points, spin-polarised): 4.0 min on 16 vCPUs (Intel Xeon).", "r²SCAN single point with electric field gradients on a coarser k-mesh as a check (32 atoms, 90 k-points, spin-polarised): 65 s on 16 vCPUs (Intel Xeon).", "r²SCAN single point (32 atoms, 168 k-points, spin-polarised): 14 min on 16 vCPUs (Intel Xeon).", "Together these used 5.2 vCPU-hours."]}}